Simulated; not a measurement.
{"reaction": "In(NMe2)(OH)2 → In(OH)2 + NMe2", "what": "Loss of NMe2 from (dimethylamido)dihydroxoindium as a radical, in the gas", "ligands": {"NMe2": "dimethylamido", "OH": "hydroxo"}, "about": "Each species is calculated as one uncharged molecule in vacuum, in its lowest form found, whatever its form in a real solid, liquid or vapour. Molecules are chosen to fill series, and some have never been made.", "series": ["Loss of NMe2 from M(NMe2)(OH)2 as a radical, in the gas", "Loss of X from In(OH)2X as a radical, in the gas", "Loss of NMe2 from In(NMe2)Z2 as a radical, in the gas", "Loss of NMe2 from In(NMe2)ₙ(OH)₃₋ₙ as a radical, in the gas"], "method": {"program": "The DFT code, in Gaussian basis sets, with all electrons and scalar relativity (X2C).", "structures": "Shapes, conformers and spins were searched with the learned potential OrbMol-v2. The lowest few of each spin were then relaxed in PBE0-D3(BJ), which also gave the harmonic vibrations. That used x2c-TZVPPall on C and H, and the energies' basis on other atoms.", "energies": "Single points on those structures, each with a search for lower electronic states, in x2c-TZVPPall (quadruple zeta from K on) with added diffuse functions, and with no counterpoise correction. Open shells are unrestricted, and so is a singlet where that lowers it. Each species has the spin that is lowest in ωB97M-V, which is the main method. ωB97M(2) is a double hybrid.", "CCSD(T)": "On restricted Hartree–Fock orbitals, in x2c-TZVPPall, plus MP2's change on going to x2c-QZVPPall with added diffuse functions. Hf to Hg instead have cc-pwCVTZ-PP and cc-pwCVQZ-PP, with core potentials. The valence is correlated, with any shells just under it, and the rest is frozen. It isn't extrapolated to a complete basis.", "thermal_terms": "An ideal gas at 1 bar, of rigid rotors with PBE0-D3(BJ)'s unscaled harmonic vibrations. The entropy of modes under about 100 cm⁻¹ is damped by Grimme's formula. Only one conformer counts, so entropies and free energies of floppy molecules are rough. All the methods share these terms, and the spin–orbit shift.", "charges_and_bond_orders": "Intrinsic charges and spin populations come from the DFT code's own form of intrinsic atomic orbitals, and bond orders are Wiberg–Mayer indices in similar orbitals.", "spin_orbit_coupling": "Its shift is that of self-consistent two-component PBE0, in a triple-zeta basis with spin–orbit core potentials on heavy atoms. A light degenerate radical has its first-order lowering instead, and a free F, Cl or Br atom has its hydride's shift plus that lowering (an atom's from the DFT code's built-in PBE atom)."}, "check_against_measurements": "This reaction counts as unchecked, as the check had too few cases like it. On 36 measured main-group bond enthalpies (nearly all to H, halogens or alkyls, and none of them to Ga or In), ωB97M-V is off by a mean of 10 kJ/mol (3.1%), and passes the marks that were set beforehand.", "check_of_the_search": "Of 139 random reactions that were searched again, with 2.5 times the effort and other random starts, 0 of 263 species and 2 of 32 saddles came out over 4 kJ/mol lower. The largest fall in a barrier was 41 kJ/mol (13%). The reaction enthalpies moved by a mean of 0.1 kJ/mol (0.04%). That leaves out 1 whose repeat hadn't ended.", "products_less_reactants": {"enthalpy_at_298_K_kJ_per_mol": {"ωB97M-V": 222.8, "PBE0-D3(BJ)": 205.5, "r²SCAN-D4": 189.5, "ωB97M(2)": 230.2, "CCSD(T)": 231.4}, "agreement": "The 5 values agree on its sign. They span 42 kJ/mol, or 19% of ωB97M-V's.", "its_parts_kJ_per_mol": {"ωB97M-V electronic energy": 234.4, "spin–orbit shift": 0.1, "PBE0-D3(BJ) zero-point energy": -12.2, "heating to 298 K": 0.5}, "PBE0-D3(BJ)_entropy_at_298_K_J_per_mol_K": 172, "ωB97M-V_Gibbs_energy_at_1_bar_kJ_per_mol": {"298 K": 171, "500 K": 134, "700 K": 98}, "D3(BJ)_dispersion's_part_of_PBE0's_value_kJ_per_mol": 8.8}, "the_broken_bond_in_PBE0-D3(BJ)": {"ligand": "NMe2", "distances_Å": {"In–N": 1.988}, "bond_order": 0.92, "relaxed_force_constant_N_per_m": 328, "ligand's_intrinsic_charge_e": -0.31, "ligand's_Bader_charge_e": -0.49, "electronic_energy_to_part_the_unrelaxed_fragments_kJ_per_mol": 235, "their_relaxation_afterwards_kJ_per_mol": {"the rest": -17, "the ligand": -2}}, "ceilings_on_the_rate": {"method": "A rough ceiling, as no path was searched: the equilibrium constant, times the rate at which the two products would rejoin if every collision of hard spheres 5 Å across did so, and at most kT/h. A barrier to rejoining, a change of spin or the need to line up makes the real rate lower, perhaps by powers of ten. It's the forward rate alone, in the high-pressure limit, so a small molecule at a reactor's pressure can be far slower, and a surface far faster. The rates aren't checked against measurements, and an error of 10 kJ/mol changes one 8-fold at 300 °C. The methods share their entropies, whose error can be tenfold too, and isn't in the spread.", "200 °C": {"log10_of_the_rate_per_s": {"ωB97M-V": -5.6, "PBE0-D3(BJ)": -3.7, "r²SCAN-D4": -1.9, "ωB97M(2)": -6.4, "CCSD(T)": -6.5}, "spread_across_methods_in_powers_of_ten": 4.6, "in_ωB97M-V": {"set_by": "the products' parting", "ΔH_kJ_per_mol": 221, "log10_of_the_prefactor_of_exp(−ΔH/RT)_per_s": 18.8}}, "300 °C": {"log10_of_the_rate_per_s": {"ωB97M-V": -1.3, "PBE0-D3(BJ)": 0.3, "r²SCAN-D4": 1.8, "ωB97M(2)": -1.9, "CCSD(T)": -2.1}, "spread_across_methods_in_powers_of_ten": 3.8, "in_ωB97M-V": {"set_by": "the products' parting", "ΔH_kJ_per_mol": 220, "log10_of_the_prefactor_of_exp(−ΔH/RT)_per_s": 18.8}}, "400 °C": {"log10_of_the_rate_per_s": {"ωB97M-V": 1.8, "PBE0-D3(BJ)": 3.1, "r²SCAN-D4": 4.3, "ωB97M(2)": 1.2, "CCSD(T)": 1.1}, "spread_across_methods_in_powers_of_ten": 3.3, "in_ωB97M-V": {"set_by": "the products' parting", "ΔH_kJ_per_mol": 219, "log10_of_the_prefactor_of_exp(−ΔH/RT)_per_s": 18.7}}}, "species": [{"species": "In(NMe2)(OH)2", "name": "(dimethylamido)dihydroxoindium", "formula": "C2H8InNO2", "spin": "singlet", "starts_relaxed": {"by the learned potential": 32, "by DFT, until clearly higher": 3}, "in_PBE0-D3(BJ)": {"bonds_to_the_centre": [{"ligand": "NMe2", "count": 1, "distances_Å": {"In–N": 1.988}, "bond_order": 0.92, "relaxed_force_constant_N_per_m": 328, "ligand's_intrinsic_charge_e": -0.31}, {"ligand": "OH", "count": 2, "distances_Å": {"In–O": 1.986}, "bond_order": 0.79, "relaxed_force_constant_N_per_m": 290, "ligand's_intrinsic_charge_e": -0.49}], "angles_degrees": {"N–In–O": [119], "O–In–O": [122]}, "centre's_charge_e": {"intrinsic": 1.29, "Bader": 1.76}, "dipole_moment_D": 0.47, "highest_filled_level_eV": -6.19, "orbital_gap_eV": 4.59, "zero_point_energy_kJ_per_mol": 281.2, "entropy_at_298_K_J_per_mol_K": 413, "strongest_harmonic_infrared_bands_[cm⁻¹,km/mol]": [[248, 110], [596, 188], [779, 129], [2970, 229], [3000, 105]], "atoms_Å": "In 0.000 0.000 0.000; C -2.224 1.131 -1.712; N -1.857 0.190 -0.686; C -2.964 -0.579 -0.181; H -2.668 0.624 -2.581; H -2.964 1.859 -1.347; H -1.356 1.691 -2.064; H -2.641 -1.278 0.592; H -3.443 -1.165 -0.979; H -3.739 0.067 0.257; O 1.436 1.132 -0.774; H 2.300 0.979 -0.390; O 0.370 -1.329 1.428; H 1.289 -1.355 1.698"}}, {"species": "In(OH)2", "name": "dihydroxoindium", "formula": "H2InO2", "spin": "doublet", "⟨S²⟩_in_ωB97M-V": 0.758, "starts_relaxed": {"by the learned potential": 32, "by DFT, until clearly higher": 4}, "in_PBE0-D3(BJ)": {"bonds_to_the_centre": [{"ligand": "OH", "count": 2, "distances_Å": {"In–O": 2.004}, "bond_order": 0.86, "relaxed_force_constant_N_per_m": 255, "ligand's_intrinsic_charge_e": -0.45}], "angles_degrees": {"O–In–O": [113]}, "centre's_charge_e": {"intrinsic": 0.91, "Bader": 1.19}, "centre's_intrinsic_spin_population": 0.64, "dipole_moment_D": 3.53, "highest_filled_level_eV": -6.45, "orbital_gap_eV": 2.84, "zero_point_energy_kJ_per_mol": 66.2, "entropy_at_298_K_J_per_mol_K": 306, "strongest_harmonic_infrared_bands_[cm⁻¹,km/mol]": [[272, 139], [561, 120], [740, 50], [788, 105], [3899, 136]], "atoms_Å": "In 0.000 0.000 0.000; O 0.098 1.454 -1.375; H 0.988 1.623 -1.691; O -1.864 -0.322 0.661; H -1.927 -1.029 1.306"}}, {"species": "NMe2", "name": "dimethylaminyl radical", "formula": "C2H6N", "smiles": "C[N]C", "spin": "doublet", "⟨S²⟩_in_ωB97M-V": 0.754}], "run_times": ["search over shapes, conformers and spins, with the learned potential OrbMol-v2, 3 runs (5 to 14 atoms): 11 to 88 s each on 4 vCPUs (AMD EPYC).", "PBE0-D3(BJ) relaxations and vibrations, in the DFT code (14 atoms): 198 s on 8 vCPUs (AMD EPYC).", "single points in four functionals, with PBE0's charges and bond orders, in the DFT code (14 atoms): 64 s on 8 vCPUs (AMD EPYC).", "PBE0-D3(BJ) relaxations and vibrations, in the DFT code, 2 runs (5 to 9 atoms): 16 to 126 s each on 4 vCPUs (AMD EPYC).", "single points in four functionals, with PBE0's charges and bond orders, in the DFT code, 2 runs (5 to 9 atoms): 31 to 48 s each on 4 vCPUs (AMD EPYC).", "PBE0 single points without and with spin–orbit coupling, in the DFT code, 3 runs (5 to 14 atoms): 10 to 23 s each on 4 vCPUs (AMD EPYC).", "CCSD(T) in a triple-zeta basis, and MP2 in a quadruple-zeta one, in the DFT code (14 atoms): 94 s on 16 vCPUs (AMD EPYC).", "CCSD(T) in a triple-zeta basis, and MP2 in a quadruple-zeta one, in the DFT code, 2 runs (5 to 9 atoms): 28 to 29 s each on 8 vCPUs (AMD EPYC).", "PBE0-D3(BJ) single points of the two unrelaxed fragments, in the DFT code (5 atoms): 6 s on 4 vCPUs (AMD EPYC)."]}